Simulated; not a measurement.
{"material": "amorphous Ge₂₀Sb₇S₅₀Te₂₃", "nominal_atomic_percent": {"Ge": 20.0, "S": 50.0, "Sb": 7.0, "Te": 23.0}, "how_its_cells_were_made": "A learned potential (a NEP) cooled 6 melts of about 100 atoms (starting temperature 1200 K) at 0.7 K/ps, under 0.3 GPa, and another, PET-MAD, annealed them. VASP, in r²SCAN+rVV10 without spin, then relaxed each glass's atoms and volume at 0 K. The melts were cooled under a load, which was chosen to bring six trial glasses near their measured densities. So fast a quench leaves more disorder than a real glass has, and the composition may really crystallise or unmix.", "cell": "Number 3 of 6. One cell's values scatter about the glass's.", "atoms_in_the_cell": {"Ge": 20, "S": 49, "Sb": 6, "Te": 23}, "structure": {"method": "A learned potential's quench, last relaxed in r²SCAN+rVV10 by our DFT code.", "cubic_cell_side_angstrom": 14.376, "positions_angstrom": {"Ge": [[5.27, 5.87, 9.11], [2.72, 7.87, 7.94], [14.33, 7.87, 5.36], [11.24, 2.09, 6.47], [2.29, 6.86, 13.79], [13.21, 11.46, 10.84], [14.13, 4.5, 13.31], [0.69, 9.96, 13.13], [0.25, 1.09, 6.75], [13.66, 1.99, 12.02], [10.92, 5.17, 0.14], [4.64, 6.26, 5.66], [12.4, 0.4, 9.31], [9.03, 2.48, 13.85], [3.36, 6.73, 2.55], [8.74, 6.4, 8.89], [4.39, 0.55, 1.66], [13.91, 8.83, 8.49], [2.02, 0.41, 13.4], [2.5, 12.34, 0.35]], "S": [[13.56, 4.03, 11.19], [6.78, 7.49, 9.19], [9.77, 7.1, 0.09], [1.6, 9.73, 8.41], [9.43, 2.23, 5.28], [8.43, 4.32, 8.28], [10.33, 3.93, 12.75], [12.96, 6.12, 14.21], [8.52, 0.76, 12.51], [12.96, 12.61, 8.96], [9.89, 7.31, 7.24], [0.96, 11.44, 11.48], [1.97, 4.72, 13.28], [4.7, 5.32, 1.53], [3.11, 1.88, 0.34], [11.82, 4.17, 6.93], [13.62, 6.21, 4.11], [10.58, 0.73, 8.14], [9.94, 1.76, 1.3], [1.08, 6.44, 7.07], [6.42, 0.16, 0.98], [3.35, 6.87, 9.81], [1.24, 13.52, 7.05], [12.01, 11.99, 12.64], [11.93, 0.72, 11.46], [6.99, 3.45, 13.98], [9.98, 6.9, 10.71], [6.61, 6.0, 4.69], [4.35, 1.77, 3.51], [12.93, 1.09, 5.3], [4.29, 8.35, 6.46], [0.64, 13.57, 0.31], [1.79, 2.53, 6.0], [1.23, 1.0, 11.43], [4.69, 8.51, 2.87], [5.77, 4.4, 10.67], [4.68, 4.75, 7.26], [3.63, 12.84, 2.22], [13.68, 2.46, 14.19], [0.98, 7.91, 12.31], [1.38, 9.28, 4.44], [2.81, 5.74, 4.49], [12.61, 9.37, 10.19], [12.85, 9.03, 6.54], [1.46, 7.12, 1.49], [2.31, 10.17, 0.3], [3.55, 13.21, 12.95], [14.22, 6.61, 8.71], [13.99, 1.87, 8.73]], "Sb": [[8.14, 9.4, 6.42], [8.3, 7.04, 12.49], [1.9, 1.48, 3.79], [6.2, 1.28, 13.13], [9.58, 4.86, 6.07], [6.54, 6.96, 2.38]], "Te": [[9.58, 12.63, 1.57], [2.07, 13.14, 4.78], [9.23, 10.59, 9.79], [10.16, 11.13, 7.14], [4.63, 9.37, 11.58], [14.0, 10.09, 2.9], [5.31, 11.58, 8.49], [7.34, 14.23, 5.96], [12.54, 10.02, 13.94], [8.73, 9.14, 3.59], [3.83, 2.96, 10.51], [11.3, 6.74, 3.55], [10.56, 4.02, 2.44], [7.45, 12.68, 9.77], [6.13, 11.7, 5.76], [10.44, 12.62, 4.2], [4.8, 7.22, 13.32], [6.02, 10.89, 13.37], [5.02, 1.05, 6.68], [4.7, 0.57, 9.42], [7.37, 11.27, 2.4], [8.55, 9.88, 12.94], [13.2, 12.51, 4.01]]}}, "density": {"method": "The volume that VASP's r²SCAN+rVV10 gave after the learned potential's quench.", "known_error": "It was about 4% under the measured density in 32 chalcogenide glasses and films.", "g_per_cm3": 3.74}, "thermal_conductivity": {"method": "Calculated by the harmonic theory of Allen and Feldman, in r²SCAN+rVV10 without spin, by our plane-wave PAW DFT code. That relaxed the cell's atoms again at its volume, to 0.003 eV/Å, and found its force constants by perturbation theory, at 300 eV and Γ. They were interpolated to 4×4×4 wavevectors, with the long-ranged forces of the Born charges. A mode's diffusivity sums its couplings to the others by the heat flux, and we gave that sum's delta function a Gaussian's standard deviation of 0.51 meV, which is four spacings of the lower half of the modes. The modes have Bose–Einstein statistics, and the structure is frozen at every temperature. Anharmonicity, the long free paths of sound waves, any electrons' heat and a film's interfaces are left out.", "known_error": "It usually reads low, and it failed its check on changes. For about 35 chalcogenide glasses and films at room temperature, it gave a median of about 0.75 of the measured value, and 0.6 to 1.15 for eight in ten. Most bulk selenides read about 0.7, as did Ge₂Sb₂Te₅, the best-measured film, while one laboratory's films and two Te-rich glasses mostly read high. It followed the changes among bulk Ge–Ga–Se glasses, but among like tellurides it did worse than assuming none. Other temperatures are unchecked, and many such glasses soften or crystallise below 600 K.", "cautions": ["Some of these results are doubtful; see the notes after them."], "at_300_k_w_per_m_k": 0.153, "along_x_y_and_z_at_300_k_w_per_m_k": [0.146, 0.15, 0.163], "by_temperature_w_per_m_k": {"100 K": 0.131, "150 K": 0.142, "200 K": 0.148, "250 K": 0.151, "300 K": 0.153, "400 K": 0.155, "500 K": 0.156, "600 K": 0.157}, "notes_on_the_results": {"cautions": ["In this cell, some interpolated modes away from Γ are imaginary, and are left out."]}}, "dielectric_response": {"method": "Perturbation theory in r²SCAN+rVV10 by our DFT code, on one shifted k-point, with the ions' part from the harmonic modes at Γ. One soft mode can dominate that part in a cell.", "known_error": "These weren't checked against measurements, and defect levels in a quenched cell's gap can inflate them. In 99 chalcogenide cells the electronic constant was a median 6% above that of a method in VASP, and the static one 9%. In this cell, the program warned that the k-points may be too few for this response.", "electronic_dielectric_constant": 6.74, "static_dielectric_constant": 18.0, "mean_born_charges_e": {"Ge": 2.65, "S": -1.48, "Sb": 2.73, "Te": 0.14}}, "run_times": ["r²SCAN+rVV10 relaxation, perturbation theory with a field and Allen–Feldman sums in our DFT code (98 atoms): 687 s on 16 vCPUs (AMD EPYC)."]}